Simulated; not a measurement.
{"formula": "Bi3ScO6", "space_group": "R-3", "property": "point defect", "of": {"defect": "interstitial O"}, "method": {"name": "HSE06 supercell at one k-point, with the atoms held where r²SCAN left them after a search in PBEsol, and corrected for its size", "program": "VASP 6.6.1, with our DFT code for the band gap and the permittivities, and pydefect 0.10.1 for the correction"}, "notes": ["Charges from 0 to −2 were calculated, in a supercell of 60 atoms whose images lie 10.2 Å apart. There, at one mean-value k-point, away from Γ, VASP relaxed nine defect structures with PBEsol, and then, with r²SCAN, the best at each charge that the defect held. A relaxation stops, often at its first step in the second functional, once it is predicted to gain under 4 meV more in the first or 8 meV in the second, and that gain is counted. One that runs out of steps may have up to 50 meV left. The size correction (after Kumagai and Oba) uses a static permittivity of 19 to 36 by axis.", "Only its likeliest places were calculated, so a lower one may have been missed. Only the nearest neighbours are listed, so longer bonds may be left out.", "In such a compound of Bi, HSE06's gap may be too wide as well as too narrow, and the levels' depths err with it.", "The remaining notes are on the crystal's structure and ground state.", "With spin–orbit coupling a gap in r²SCAN is usually too narrow, so it needn't be nearer the real one than the gap without."], "caution": "Some of these results are doubtful; see the notes after them.", "values": {"host_band_gap_eV": 3.46, "stable_charges": null, "transition_levels": [{"charges": "0/-2", "above_valence_band_eV": null, "below_conduction_band_eV": null}]}, "structure": {"cell": {"a": 10.219, "c": 10.647}, "sites": [["Bi", "18f", 0.0488, 0.2577, 0.2023], ["Sc", "3a", 0, 0, 0], ["Sc", "3b", 0, 0, 0.5], ["O", "18f", 0.0213, 0.1723, 0.8767], ["O", "18f", 0.0533, 0.1965, 0.3928]], "relaxed_in": "r²SCAN", "starting_structure": "a calculated one from the Alexandria database"}, "ground_state": {"method": "r²SCAN", "program": "our DFT code", "energy_above_hull_meV_per_atom": 59, "magnetic_order": "none"}, "notes_on_the_results": {"notes": ["VASP then ran HSE06 on two of the defect's structures and on the perfect cell, with the atoms held. Those are the states that were stable in r²SCAN or might become so, and the hybrid hasn't tested any other charge. The valence-band top is the perfect cell's highest level, moved by r²SCAN's step from its k-point to the true top, and the gap of 3.5 eV is HSE06's by our DFT code. These values leave out spin–orbit coupling, which narrows the ground state's gap by 0.24 eV.", "As the Fermi level rises through the gap, the defect's charge seems to go from 0 to −2. (0/−2) isn't settled: at a charge of −1, the search for a trapped hole found only one that has at most a quarter of its orbital on any one atom, and whose depth this method can't give. Such a carrier can still be a small polaron that one atom shares with its neighbours. By r²SCAN or r²SCAN+rVV10, with the self-interaction taken out, most that we examined had over two thirds of their orbital on seven atoms. Whatever that state's energy, the charges 0 and −2 cross 1.07 eV above the valence-band top and 2.39 eV below the conduction-band bottom. The charge of 0 may not be stable at all, since the state at a charge of −1 may lie lower. No positive state was found to be stable in the gap.", "Counting from the valence-band top, the study from r²SCAN's energies, in the same gap, has (0/−2) unsettled at 1.08 eV.", "At a charge of −2, it has 3 Bi at 2.20 to 2.46 Å and 2 O at 2.58 to 2.67 Å. At a charge of 0, it has 3 Bi at 2.20 to 2.54 Å, 1 Sc at 2.31 Å and 2 O at 2.36 to 2.49 Å, and 2 O atoms have moved 0.6 to 0.8 Å away from it.", "No run was made at a positive charge, since the search stops where PBEsol shows no level of the defect's own for more holes, so such a state isn't ruled out.", "The remaining notes are on the crystal's structure and ground state.", "Without spin–orbit coupling, a wide gap in r²SCAN of an oxide of Bi is typically within about 10% of the measured edge of absorption."], "on_the_method": {"known_error": "This sort of defect wasn't checked systematically, but donors' levels deeper than 0.1 eV were 0.3 eV from measured ones on average, and anion vacancies' 0.5 eV."}}, "run_times": {"this_property": ["Our DFT code, r²SCAN single point (20 atoms, 54 k-points): 15 s on 4 vCPUs (Intel Xeon 6975P-C).", "Our DFT code, HSE06 single point with band energies (20 atoms, 54 k-points, bands at 1 k-point): 1.8 min on 16 vCPUs (AMD EPYC).", "Our DFT code, r²SCAN single point with band energies (20 atoms, 81 k-points, bands at 4 k-points): 17 s on 4 vCPUs (AMD EPYC).", "Our DFT code, r²SCAN DFPT Γ-point phonons, permittivity and Born charges with their ground state (20 atoms, 54 k-points, further k-points of its own for the field's response): 67 s on 16 vCPUs (AMD EPYC).", "pydefect, finite-size charge corrections, 16 runs: 2 to 6 s each on 4 vCPUs, summing to 53 s.", "Its runs, timed or not, include those on the perfect crystal, and the semilocal search for the defect's structures."]}}